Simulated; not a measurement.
{"formula": "ZnIn2S4", "space_group": "Fd-3m", "property": "point defect", "of": {"defect": "S vacancy"}, "method": {"name": "r²SCAN supercell at one k-point, searched from several starting structures in PBEsol, corrected for its size, and set against HSE06's band edges", "program": "VASP 6.6.1, with our DFT code for the band edges and the permittivity, and pydefect 0.10.1 for the correction", "known_error": "Seven anion vacancies' levels were 0.6 eV from measured ones on average; formation energies were 0.5 eV off for Schottky and Frenkel pairs, nearly all in halides, and a like calculation of neutral oxygen vacancies was 0.8 eV off."}, "notes": ["Charges from +2 to 0 were calculated, in a supercell of 56 atoms whose images lie 10.6 Å apart. There, at one mean-value k-point, away from Γ, VASP relaxed seven defect structures with PBEsol, and then, with r²SCAN, the best at each charge that the defect held. A relaxation stops, often at its first step in the second functional, once it is predicted to gain under 4 meV more in the first or 8 meV in the second, and that gain is counted. One that runs out of steps may have up to 50 meV left. The size correction (after Kumagai and Oba) uses a static permittivity of 13.0.", "Only the nearest neighbours are listed, so longer bonds may be left out.", "The remaining notes are on the crystal's structure and ground state.", "The gap in r²SCAN is typically 20 to 30% too narrow, by our tests."], "caution": "Some of these results are doubtful; see the notes after them.", "structure": {"origin_choice": 2, "cell": {"a": 10.641}, "sites": [["Zn", "8a", 0.125, 0.125, 0.125], ["In", "16d", 0.5, 0.5, 0.5], ["S", "32e", 0.254, 0.254, 0.254]], "relaxed_in": "r²SCAN", "starting_structure": "a calculated one from the Materials Project"}, "values": {"host_band_gap_eV": 2.36, "stable_charges": [2, 0], "further_charges_may_be_stable": true, "transition_levels": [{"charges": "+2/0", "above_valence_band_eV": 1.82, "below_conduction_band_eV": 0.54}], "formation_energy_with_fermi_level_at_valence_band_top_eV": {"+2": -1.78, "0": 1.86}, "formation_energy_with_fermi_level_in_mid_gap_eV": 0.58, "growth_for_these_energies": {"favours_the_defect": "most", "chemical_potentials_from_elements_at_0_K_eV": {"S": -1.03}, "in_equilibrium_with": ["solid In₂S₃ from the Materials Project", "solid InS from the Materials Project"]}, "opposite_growth": {"chemical_potentials_from_elements_at_0_K_eV": {"S": 0.0}, "in_equilibrium_with": ["elemental S"], "adds_to_formation_energy_eV": 1.03}}, "ground_state": {"method": "r²SCAN", "program": "our DFT code", "energy_above_hull_meV_per_atom": 0, "magnetic_order": "none"}, "notes_on_the_results": {"notes": ["Aligned by the mean electrostatic potential, HSE06's valence-band top lies 0.37 eV below r²SCAN's, and its conduction-band bottom 0.12 eV above r²SCAN's, whose gap is 1.87 eV with the supercell's settings. Unless it is said below, a deep level stays put while those edges move, so its depth changes by that edge's shift.", "The level (+2/0) takes more than one electron at once (negative U), and there the charge +1 lies 0.11 eV higher with its electron self-trapped (and its self-interaction taken out).", "At a charge of +2, its nearest Zn (at first 2.38 Å away) moves about 0.8 Å outwards, and its 3 nearest In (at first 2.62 Å away) move about 0.35 Å outwards. At a charge of 0, one In atom nearby moves 1.1 Å towards the site, and then has 4 S at 2.69 to 2.93 Å and 1 In at 3.26 Å.", "The following capture's numbers are only for information, and aren't settled, since one of its two states is never stable. At a charge of +1 the defect can capture a hole from the valence-band top, which frees 1.93 eV. The atoms then move, by 6.1 amu^½ Å in mass-weighted distance, and give 0.80 eV to phonons, so the emission peaks at 1.13 eV. Of that relaxation, 0.12 eV is the correction for the cell's size, mostly for the ions' polarisation beyond it. The motion and its forces are only those within the cell. By the forces that set off that motion, the phonons' mean energy is 22 meV, and so the Huang–Rhys factor is 37. That makes the band 0.31 eV wide at half its height in the cold, and 0.49 eV at 300 K. The two states' parabolas cross 0.39 eV up, which is the classical barrier to capture without light. Any error in HSE06's gap passes into these energies. This capture is at the level (+2/+1), 1.93 eV above the valence-band top and 0.43 eV below the conduction-band bottom. That isn't among the levels above, since the state at a charge of +1 misses being stable by 0.11 eV where it comes nearest. In that state the electron traps itself. 33% of its orbital is on one In, with 37% in all on four S nearby. The In's 5 bonds to S, of 2.47 to 2.60 Å, lengthen by between 0.05 and 0.22 Å. The In moves 0.44 Å relative to those neighbours.", "No run was made at a negative charge, since the search stops where PBEsol shows no level of the defect's own for more electrons, so such a state isn't ruled out.", "With the Fermi level at the valence-band top, the formation energy is 0.15 eV at a charge of +1. By these runs that charge is never stable.", "With the Fermi level less than 0.89 eV above the valence-band top its energy is below zero, so it would form until it had pushed the Fermi level back."]}, "run_times": {"this_property": ["Our DFT code, r²SCAN single point (14 atoms, 3×3×3 k-mesh): 7 s on 4 vCPUs (Intel Xeon).", "Our DFT code, HSE06 single point with band energies (14 atoms, 3×3×3 k-mesh, bands at 1 k-point): 37 s on 16 vCPUs (Intel Xeon).", "Our DFT code, r²SCAN single point with band energies (14 atoms, 4×4×4 k-mesh, bands at 4 k-points): 8 s on 4 vCPUs (Intel Xeon).", "Our DFT code, r²SCAN DFPT Γ-point phonons, permittivity and Born charges with their ground state (14 atoms, 4×4×4 k-mesh, further k-points of its own for the field's response): 37 s on 16 vCPUs (AMD EPYC).", "pydefect, finite-size charge corrections, 9 runs: 2 to 5 s each on 4 vCPUs (AMD EPYC), summing to 24 s.", "Its runs, timed or not, include those on the perfect crystal, and any on an element, but not those behind its hull of competing phases."]}}